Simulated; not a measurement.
{"film": "amorphous InGaZnO₄ of low density (5.24 g/cm³)", "defect": "one or two trapped holes", "series": "Trapped holes in amorphous InGaZnO₄ of low density (5.24 g/cm³), from site to site", "method": "Plane-wave PAW DFT in our DFT code, at the one k-point (¼, ¼, ¼) and at the film's own fixed lattice. r²SCAN found the structures, with the middle of a smooth cutoff at 330 eV in the searches and then at 540 eV. HSE06, DD-PBE0 and HISS are single points at those structures, at 510 eV. DD-PBE0 has 1/ε∞ = 0.307 of exact exchange, by the film's calculated ε∞, and HISS is a double range-separated hybrid. An even number of electrons was relaxed without spin, and then tested for a lower magnetic state in r²SCAN, but not in the hybrids. \"HSE06, relaxed\" is no single point, but has each structure converged again in HSE06. At each charge DFT relaxed starting structures about the site. Where a first round of those gave a form of the wanted sort, with an even number of electrons, a learned potential proposed more. The lowest form of that sort was taken, which needn't be the lowest in the cell. Where hops were searched, it then settled, step by step, into any lower minimum that it reaches with its charge kept, either over less than 0.2 eV or, if that minimum is no hop away, by a way no higher than its lowest hop. The film wasn't annealed about it. No atom comes or goes, and charge 0 is the perfect film. At +2 two O are bonded, as a peroxide. The first starts lay within about 3.5 Å of the chosen O, and were followed wherever they relaxed to. At +1 one hole is trapped, within 4.2 Å of the chosen O, and may lie on other atoms. A single hole counts as trapped if two atoms have at least 0.45 of its spin in r²SCAN, by Hirshfeld's moments. r²SCAN tends to spread a hole, and to distort the film too little about it. It may find none where a hybrid would, and the hybrids' single points may bind one too weakly. That, or a missed form, would make the correlation energy U too low. So a hole was also relaxed in HSE06 directly, with the metals pushed back from one O near the defect, and the spin set there. It began from r²SCAN's lowest minimum, or from the form with no hole, and r²SCAN's starts may include its result. In \"HSE06, relaxed\", levels and comparisons between sites take the lower of the two forms, unless that hole went over 4.2 Å away. Where it's over 0.1 eV the lower, those comparisons leave out the other methods' values that involve this charge, as a film's means always do. They leave out those values in every method where HSE06's hole didn't stay at the defect, and r²SCAN's lies over 0.2 eV above one that spread or went elsewhere. A formation energy has the Fermi level at the same method's conduction edge and has Kumagai and Oba's correction for a charge's images. A level (q/q′) is the Fermi level at which those charges' lowest forms tie. Unless they say otherwise, levels are counted from the same method's conduction edge in the perfect cell, with its atoms at rest, so a positive one is in the band. The valence edge is that cell's highest filled level, and a level under it means that the holes would rather be in the band. Two charges' forms may lie at different places, and what is calculated from both then includes the energy of that move. The edges are from a 2×2×2 mesh through Γ. Electrons that spread over more than a quarter of the atoms are the band's, and give no value. Atoms' charges and spins, lengths and harmonic wavenumbers are r²SCAN's, the last with all but the defect's own atoms held. A free energy adds the ideal gases, those atoms' modes and an O₂'s spin states, less the chosen O's three modes for each O of the film that those atoms include or replace, and no other change in the film's vibrations or edges. To see whether the glass itself had relaxed, each of r²SCAN's forms was undone and relaxed, which can miss a gain. A form one hop away wasn't, and may include one. It's the end of a hop that was recorded, and others may end lower. In, Ga and Zn count as bonded to O, F or N within 2.65, 2.35 and 2.5 Å, and to Cl within 0.35 more. Two anions are bonded within 2.1 Å, or 2.3 with Cl. A metal's count of O leaves out an added O₂. Its bond to O is broken or made if it passes that length by 0.15 Å on both sides. Coordinates are in Å from the middle of the defect's anions, or from the O that has most of a lone hole, as are a form's distances to the chosen site and to other forms. The film's change leaves out any atom that is added or taken out, with its bonds.", "film's_making": "The film is modelled by 8 cubic, periodic and stoichiometric cells of 168 atoms, with no surface and no hydrogen of their own. A learned potential cooled each from a melt, at 10 K/ps from 1,900 to 700 K, in a swollen box that it then released, which left it less dense, with wider voids. r²SCAN relaxed the cells to zero pressure, though a cube keeps a shear stress of about 1 GPa, and aged them: it put a vacancy (neutral, and +2) or a proton at each O, or a hydride beside each metal atom, relaxed, undid that and relaxed again, and kept any form that was over 0.04 eV lower with no O–O or metal–metal bond. A wider search can still find lower ones. A sputtered or ALD film isn't made so, and its structure may differ.", "known_errors": "At 30 sites of ten such defects in three compositions, r²SCAN's search was repeated with up to twice the starts and other random shakes. Of their 55 forms, 51 kept their energy within 0.05 eV. The other four differed by 0.3 to 0.5 eV (20 to 35% of r²SCAN's mean gap), two each way, so a search can miss a lower form. In cells four times as large, relaxed again in r²SCAN at the lower cutoff and with no new search, 55 formation energies moved by 0.13 eV, and 39 levels by 0.12 (root mean squares; both about 9% of that gap). Those of charged added O, of two holes and of two trapped electrons moved by up to 0.5. One lone hole spread further there. At the same structures, 16 r²SCAN levels differed in VASP by 0.04 eV, and 47 formation energies by 0.08 (root mean squares; 3 and 6% of that gap). From each method's conduction edge, 27 two-electron levels of added O, and of N, F or Cl in an O's place, lay on average 0.60 eV higher in r²SCAN than in the RPA with G₀W₀'s edge, and 0.42 higher in HSE06 (20 and 14% of G₀W₀'s gap). DD-PBE0's and HISS's differed from the RPA's by 2 and 4% of it (root mean squares).", "lab_check": "No energy or level of this defect in an amorphous film was compared with a measurement, so those and their trends with composition are unchecked. We found no sound measured energy of a peroxide of In, Ga or Zn. In crystals, the enthalpies of making Li₂O₂, SrO₂ and BaO₂ from their metals' oxides and O₂ were compared with measured ones, at 298 K and with r²SCAN's harmonic modes. HSE06's were too high by 0.29 eV for each added O (a root mean square; 49% of their size), which misses our bar of 0.2 eV, DD-PBE0's by 49%, HISS's by 41% and r²SCAN's by 27%. HSE06's changes between metals were off by 17% of the measured changes, within our bar of 50%. In crystalline β-Ga₂O₃ a spin resonance is put down to a hole that traps itself on one O, though that is disputed. r²SCAN's search found none there, which is a miss. HSE06's direct relaxation was added after that, and so doesn't count, but traps one, with its level 0.14 eV (3% of the gap) over the valence edge. HSE06's gap of amorphous InGaZnO₄ is 21% under measured ones, and DD-PBE0's and HISS's are 8 to 9% over.", "cell": {"atoms": "In24 Ga24 Zn24 O96", "side_Å": 13.11, "film's_density_g/cm³": 5.24}, "site": "cell 2, site 124, an O that was chosen for having the largest share of its cell's highest filled level in r²SCAN", "that_O_in_the_perfect_film": {"its_metals_(and_how_many_O_each_has)": "Ga at 1.88 Å (5 O), Zn at 1.94 Å (4 O), In at 2.01 Å (4 O)", "Bader_charge_e": -1.26, "electron's_potential_energy_over_the_mean_at_O_eV": 0.48, "atoms_within_3.5_Å_of_it_xyz": "O 0.00 0.00 0.00; Ga -0.54 1.67 -0.69; Zn 0.89 0.77 1.54; In -1.17 -1.63 0.11; O 0.82 2.44 0.46; O -1.81 0.75 -1.86; O 0.54 -0.88 2.66; O -2.08 2.22 0.38; O 0.27 -3.08 0.42; O -0.03 2.59 -2.29"}, "cell's_gap_eV": {"r²SCAN": 1.27, "HSE06": 2.42, "DD-PBE0": 3.67, "HISS": 3.29, "HSE06, relaxed": 2.49}, "calculated_static_permittivity_in_the_correction": 10.0, "charges": [{"charge": "+2", "starting_structures": "38, of which 7 shared their charge with a band, or had no bond to hold it", "it_is": "a peroxide ion", "bonds": ["O–O at 1.492 Å"], "its_anions": [{"atom": "O", "its_metals_(and_how_many_O_each_has)": "Ga at 1.92 Å (4 O), In at 2.14 Å (4 O)", "Bader_charge_e": -0.75}, {"atom": "O", "its_metals_(and_how_many_O_each_has)": "In at 2.11 Å (5 O)", "Bader_charge_e": -0.61}], "from_the_chosen_site_Å": 1.82, "film's_change": {"furthest_move": "O by 1.21 Å", "move_over_0.5_Å": "2 O and 1 Zn", "bonds_broken": "1 Ga–O and 2 Zn–O", "bonds_made": "1 Zn–O"}, "atoms_within_3.5_Å_xyz": "O 0.27 0.17 0.68; O -0.27 -0.17 -0.68; Ga 0.33 2.06 1.00; In -0.24 -1.69 1.62; In -0.21 1.30 -2.20; O 0.70 2.68 -0.69; O -3.14 0.18 0.28; O -1.97 -2.39 0.71; O -1.23 2.37 1.93", "its_own_atoms'_wavenumbers_cm⁻¹": [861, 584, 414, 251, 167, 107], "formation_energy_eV": {"r²SCAN": 3.28, "HSE06": 3.66, "DD-PBE0": 4.77, "HISS": 4.63, "HSE06, relaxed": 3.76}, "of_which_the_images'_correction_in_r²SCAN_eV": 0.52}, {"charge": "+1", "starting_structures": "12, of which 12 spread the hole over many atoms", "no_form_in_r²SCAN": "r²SCAN found none here.", "the_hole_as_it_relaxed_in_HSE06_directly,_with_that_method's_lengths_and_spins": {"atoms_with_at_least_0.1_of_the_hole's_spin": [{"atom": "O", "its_metals_(and_how_many_O_each_has)": "Ga at 1.93 Å (5 O), In at 2.04 Å (4 O), Zn at 2.14 Å (4 O)", "spin": 0.43}, {"atom": "O", "its_metals_(and_how_many_O_each_has)": "Ga at 1.98 Å (5 O), In at 2.08 Å (5 O), Zn at 2.15 Å (4 O)", "spin": 0.39, "from_the_first_Å": 2.36}], "from_the_chosen_site_Å": 0.28, "from_the_other_charges'_forms_Å": {"+2": 1.6}, "film's_change": {"furthest_move": "O by 0.28 Å"}, "formation_energy_eV": {"HSE06, relaxed": 2.21}}}], "levels_from_the_conduction_edge_eV": {"(+2/0)": {"r²SCAN": -1.64, "HSE06": -1.83, "DD-PBE0": -2.39, "HISS": -2.32, "HSE06, relaxed": -1.88}, "(+2/+1)": {"HSE06, relaxed": -1.55}, "(+1/0)": {"HSE06, relaxed": -2.21}}, "those_levels_over_the_valence_edge_eV": {"(+2/0)": {"r²SCAN": -0.37, "HSE06": 0.58, "DD-PBE0": 1.28, "HISS": 0.97, "HSE06, relaxed": 0.61}, "(+2/+1)": {"HSE06, relaxed": 0.93}, "(+1/0)": {"HSE06, relaxed": 0.28}}, "correlation_energy_U,_the_second_electron's_level_less_the_first's_eV": {"HSE06, relaxed": -0.66}, "notes": ["In r²SCAN the level (+2/0) is under the valence edge, so that charge's holes would rather be in the band."], "note_on_the_runs": "A run of rough relaxations has up to four, with the time of all and the steps of the longest.", "run_times": ["rough r²SCAN relaxations of a search, in our DFT code, 29 runs (168 atoms): 192 to 1,139 s each on 4 vCPUs (AMD EPYC, Intel Xeon).", "relaxations with a learned potential, and not DFT (168 atoms): 6 s on one shared H100.", "r²SCAN relaxation and single point, in our DFT code, 2 runs (168 atoms): 263 to 465 s each on 8 vCPUs (Intel Xeon).", "single points in HSE06, DD-PBE0, HISS, with the search for lower states, in our DFT code (168 atoms): 56 s on one H100.", "HSE06 relaxation and single point, in our DFT code, 2 runs (168 atoms): 26 to 65 s each on one H100.", "r²SCAN force constants by finite differences, in our DFT code, 2 runs (168 atoms): 704 to 1,030 s each on 8 vCPUs (Intel Xeon).", "rough r²SCAN relaxations of a search, in our DFT code (168 atoms): 63 s on 8 vCPUs (AMD EPYC).", "single points in HSE06, DD-PBE0, HISS, with the search for lower states, in our DFT code (168 atoms): 43 s on one H200.", "HSE06 relaxation and single point, in our DFT code (168 atoms): 28 s on one H200.", "single points in r²SCAN, HSE06, DD-PBE0, HISS, with the search for lower states, in our DFT code (168 atoms): 124 s on one H200.", "single points in HSE06, with the search for lower states, in our DFT code (168 atoms): 39 s on one H200."]}